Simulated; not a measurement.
{"formula": "TaNb6Sn", "space_group": "Pm-3", "property": "Bader charges", "method": {"name": "r²SCAN, with Bader's analysis of the density", "program": "our DFT code", "known_error": "In our tests on over 100 crystals, our DFT code's and VASP's mean charges of an element differed by 0.01 e in the median, and by about 0.3 e at most, in perchlorates, where our DFT code's match a calculation with all the electrons."}, "notes": ["A Bader charge is not an oxidation state: in a salt it's usually smaller, and in an alloy it also counts how the atoms share the space.", "Our own script averages the atoms' charges, and gives any maximum of the density on a bond between two like atoms of a non-metal or metalloid to those atoms.", "Electrons between the atoms, as in an electride, count as an atom's unless the density has a maximum there.", "The values leave out spin–orbit coupling."], "values": {"mean_charges_e": {"Ta": -0.33, "Nb": 0.23, "Sn": -1.07}, "mean_basin_volumes_Å3": {"Ta": 19.9, "Nb": 17.5, "Sn": 23.0}}, "structure": {"cell": {"a": 5.288}, "sites": [["Ta", "1a", 0, 0, 0], ["Nb", "6f", 0.2426, 0, 0.5], ["Sn", "1b", 0.5, 0.5, 0.5]], "relaxed_in": "r²SCAN", "starting_structure": "a calculated one from the Open Quantum Materials Database"}, "ground_state": {"method": "r²SCAN", "program": "our DFT code", "energy_above_hull_meV_per_atom": 0, "magnetic_order": "none"}, "run_times": {"this_property": ["Our DFT code, r²SCAN single point with Bader charges (8 atoms, 686 k-points): 38 s on 4 vCPUs (AMD EPYC)."]}}